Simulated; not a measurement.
{"formula": "BaNdInO4", "space_group": "P2_1/c", "property": "surface energy and band edges", "of": {"face": "(0 0 1)", "termination": "O, with In at 0.17 Å beneath it as cut"}, "method": {"name": "r²SCAN on a slab, with HSE06 for the band edges that are marked so", "program": "our DFT code", "known_error": "In our tests on ten faces, ionisation energies were on average 0.4 eV off in HSE06 and 0.8 in r²SCAN, and up to 1.1 and 1.7 too low (MgO), and seven faces' affinities 0.3 and 0.4 eV off on average, and up to 0.9 and 1.2; the surface energy is untested."}, "notes": ["The band edges are the crystal's own, and leave out the face's states in the gap.", "The band edges leave out the 4f levels of Nd, which may really lie in the gap and set the ionisation energy or the affinity.", "The slab is bare and stoichiometric. A learned potential (PET-OMat) chose its cut and starting positions, from which r²SCAN relaxed it, with its middle held. A reconstruction may have been missed.", "The remaining notes are on the crystal's structure and ground state.", "Nd is calculated as trivalent, with its 4f electrons held in the core, so their moment and levels are left out. Its PAW file is pslibrary's, regenerated with an added f projector that was set by agreement with VASP.", "The gap in r²SCAN is usually too narrow, but the 4f levels that are left out, above all Pr's and Tb's, can really lie inside a wide gap, and make the real one narrower still."], "caution": "Some of these results are doubtful; see the notes after them.", "values": {"surface_energy_J_per_m2": 1.11, "ionisation_energy_eV": 5.39, "electron_affinity_eV": 2.02, "ionisation_energy_hse06_eV": 5.95, "electron_affinity_hse06_eV": 1.77, "gap_at_face_eV": 2.99, "empty_surface_states_below_conduction_bottom_eV": 0.38, "tensile_surface_stress_averaged_over_directions_N_per_m": 0.1, "outer_atoms_move_out_from_slab_middle_A": {"O": 0.11}}, "structure": {"cell": {"a": 9.132, "b": 6.081, "c": 8.291, "beta": 103.38}, "sites": [["Ba", "4e", 0.1465, 0.2486, 0.0288], ["Nd", "4e", 0.4525, 0.7475, 0.6068], ["In", "4e", 0.1678, 0.7443, 0.2938], ["O", "4e", 0.0141, 0.0137, 0.2273], ["O", "4e", 0.1819, 0.6928, 0.0475], ["O", "4e", 0.3492, 0.0075, 0.8753], ["O", "4e", 0.3865, 0.5471, 0.831]], "relaxed_in": "r²SCAN", "starting_structure": "a measured one from the Crystallography Open Database", "slab": {"atoms": 84, "thickness_A": 24.2, "surface_cell": {"a": 6.08, "b": 9.13, "gamma": 90.0}}}, "ground_state": {"method": "r²SCAN", "program": "our DFT code", "energy_above_hull_meV_per_atom": 0, "magnetic_order_without_4f_moments": "none"}, "notes_on_the_results": {"notes": ["The cut breaks 7.2 Ba–O (2.90 to 3.20 Å), 7.2 In–O (2.10 to 2.14 Å) and 7.2 Nd–O (2.41 to 3.05 Å) bonds per nm², besides 7.2 Ba–O (3.38 to 3.43 Å) contacts, for the two new faces together.", "Another cut of this face, which the learned potential puts about as low or lower, wasn't calculated to the end or failed a check."]}, "run_times": {"this_property": ["The learned potential PET-OMat, first guess at the structure, which DFT may not use (28 atoms): 9 s on 4 vCPUs (Intel Xeon).", "The learned potential PET-OMat, screening and relaxations of candidate slabs, 5 runs: from 76 s (at most 128 atoms, 1 face) to 7.4 min (at most 128 atoms, 14 faces) on 16 vCPUs, summing to 16 min.", "Our DFT code, r²SCAN relaxation in a fixed cell, 7 runs (6 k-points, cell with vacuum): from 19 s (56 atoms, 8 steps) to 64 s (56 atoms, 9 steps) on 16 vCPUs, summing to 5.3 min.", "Our DFT code, r²SCAN single point, 8 runs (cell with vacuum): from 13 s (56 atoms, 4 k-points) to 2.2 min (84 atoms, 8 k-points) on 16 vCPUs, summing to 7.3 min.", "Our DFT code, r²SCAN single point, 5 runs: from 15 s (28 atoms, 36 k-points) to 4.7 min (56 atoms, 4 k-points, cell with vacuum) on 4 vCPUs (Intel Xeon), summing to 11 min.", "Our DFT code, r²SCAN single point with band energies, 3 runs (84 atoms, cell with vacuum): from 55 s (8 k-points, bands at 17 k-points) to 2.5 min (12 k-points, bands at 14 k-points) on 16 vCPUs, summing to 5.9 min.", "Our DFT code, r²SCAN single point with band energies, 2 runs (28 atoms, bands at 1 k-point): 28 s (12 k-points) and 31 s (18 k-points) on 4 vCPUs (Intel Xeon).", "Our DFT code, HSE06 single point with band energies (28 atoms, 12 k-points, bands at 2 k-points): 2.7 min on 16 vCPUs (Intel Xeon).", "Our DFT code, HSE06 single point, 3 runs (56 atoms, 4 k-points, cell with vacuum): 1.7 to 2.4 h each on 16 vCPUs (Intel Xeon), summing to 6.0 h.", "Together these used 107 vCPU-hours.", "These runs were for 4 cuts of its faces together."]}}